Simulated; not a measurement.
{"formula": "WMoPt3", "space_group": "C2/m", "property": "optical response and colour of a metal", "method": {"name": "r²SCAN", "program": "dft", "known_error": "In our tests on 21 metals, its reflectance near 633 nm missed the measured one by 4 percentage points in the median, but by 19 to 28 in copper, TiN and AuAl₂, and in an earlier test by 38 in VN."}, "notes": ["The spectrum is that of independent particles, without local fields or spin–orbit coupling. The free electrons' damping isn't calculated, but taken as 0.1 eV. The transitions between bands are smeared by 0.1 eV, and their lifetimes, which would smooth peaks and dips, are left out.", "A reflectance is a flat surface's at normal incidence, and the colour is that of its mirror reflection in daylight. They and ε are means over polarisations. The film is free-standing and has that mean ε, and the sunlight is AM1.5G. The sphere is far smaller than the wavelength, and a value for a range is a mean over photon energy.", "The lowest plasmon is taken as the first energy at which ε₁ rises through zero with an ε₂ under 2, or under 5 if that zero is sharp. The strongest peak of energy loss can lie far higher. Over 8 eV ε₁ often grazes zero, so the plasmon can be many eV wide, and another zero could have counted. Its energy hasn't been tested against measurement."], "structure": {"cell": {"a": 14.402, "b": 3.905, "c": 5.582, "beta": 103.1}, "sites": [["W", "4i", 0.1013, 0, 0.0472], ["Mo", "4i", 0.3042, 0, 0.6457], ["Pt", "4i", 0.1087, 0, 0.5522], ["Pt", "4i", 0.2969, 0, 0.1469], ["Pt", "4i", 0.4967, 0, 0.7563]], "relaxed_in": "r²SCAN", "starting_structure": "a calculated one from the Alexandria database"}, "values": {"unscreened_plasma_energy_of_free_electrons_eV": 3.78, "least_unscreened_plasma_energy_over_polarisations_eV": 3.03, "polarisation_of_plasmon_and_onset": "in the direction in which the crystal conducts best", "lowest_plasmon_eV": 13.24, "interband_onset_eV": null, "reflectance_percent": {"450 nm": 60, "550 nm": 62, "633 nm": 64, "650 nm": 64}, "permittivity_at_633_nm": {"ε1": -3.9, "ε2": 36}, "interband_ε2": {"0.5 eV": 105, "0.75 eV": 83, "1 eV": 64, "1.25 eV": 53, "1.5 eV": 45, "2 eV": 35, "3 eV": 24, "5 eV": 11}, "plasmonic_quality_−ε1/ε2_at_633_nm": 0.11, "colour_CIELAB": {"L*": 83, "a*": 1, "b*": 2, "C*": 2}, "sunlight_absorbed_by_an_opaque_piece_percent": 34, "daylight_through_a_10_nm_film_percent": 13, "width_of_hyperbolic_range_eV": 0.0, "absorption_of_a_small_sphere_in_water_um2_per_um3": {"400 to 700 nm": 9.1, "700 to 1350 nm": 3.0}, "mean_interband_ε2_from_800_to_2500_nm": 67}, "ground_state": {"method": "r²SCAN", "program": "dft", "energy_above_hull_meV_per_atom": 93, "magnetic_order": "none"}, "notes_on_the_results": {"notes": ["The free electrons' plasma energy is 3.78 eV (4.2 at 31° from c, 4.0 along b and 3.0 at 17° from a). The plasmon is given for light polarised in the direction in which the crystal conducts best. With the transitions between bands, the lowest plasmon lies at 13.24 eV, where that polarisation's ε₁ rises through zero and ε₂, with the free electrons' part, is 1.9.", "For light polarised in the direction in which the crystal conducts best, the ε₂ of the transitions between bands is already over 1 at 0.3 eV, the lowest energy that is looked at, so no onset is given. A clear window, in which it stays under 1 just above the plasmon, is looked for only where the plasmon lies under 5 eV.", "At 633 nm, by axis, ε is −7.8 + 42i at 46° from c, −4.2 + 38i along b and 0.27 + 27i at 33° from a. Depending on the polarisation, the reflectance runs from 58 to 68%, a contrast of 10 points.", "The absorption of a small sphere of it in water has no strong, clear peak between 0.5 and 5 eV, but rises to 48 μm² per μm³ by 5 eV. The sphere's plasmon needs ε₁ near −3.5 and a small ε₂.", "From 1.94 eV to 3.30 eV, ε₁ is negative for one polarisation and positive for another, and that is the widest of several such stretches. But to count as hyperbolic it has to be larger in size than ε₂ in both, and no such range is 0.05 eV wide. Within that stretch it comes nearest at 2.56 eV, where ε is −7.3 + 31i at 43° from c and 4.8 + 23i at 29° from a."]}, "run_times": {"this_property": ["r²SCAN single point with independent-particle optics (10 atoms, 405 k-points, 181 bands, k·p interpolation between the k-points): 87 s on 16 vCPUs (Intel Xeon)."]}}